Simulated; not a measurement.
{"formula": "Ti2CO", "space_group": "R3m", "property": "surface energy and work function", "of": {"face": "(0 0 0 1)", "terminations": ["O, with Ti at 1.40 Å beneath it as cut", "Ti, with C at 1.22 Å beneath it as cut"]}, "method": {"name": "r²SCAN on a slab", "program": "dft", "known_error": "In our r²SCAN tests, work functions were 0.2 eV too low on average and up to 0.7 (37 faces of 16 crystals), and five elements' mean surface energies within 21% of measurement; compounds' are untested."}, "notes": ["The surface stress is rough: in our test on one face of a metal, it went from 0.8 to 1.9 N/m with the mesh and the thickness.", "The cut breaks 39.1 Ti–O (2.27 Å) and 13.0 Ti–Ti (2.89 Å) bonds per nm², for the two new faces together.", "The slab's two sides differ, so its energy and stress are their means, and any pair of numbers is in the order of the terminations.", "The slab is bare and stoichiometric. A learned potential (PET-OMat) chose its cut and starting positions, from which r²SCAN relaxed it, with its middle held. A reconstruction may have been missed, and no other thickness was tried."], "caution": "The crystal's structure or ground state is in some doubt; see the notes after the results.", "values": {"mean_surface_energy_J_per_m2": 2.26, "work_function_eV": [6.29, 4.7], "mean_tensile_surface_stress_averaged_over_directions_N_per_m": -1.8, "outer_atoms_move_out_from_slab_middle_A": [{"O": -0.29}, {"Ti": -0.03}]}, "structure": {"cell": {"a": 2.975, "c": 15.716}, "sites": [["Ti", "3a", 0, 0, 0], ["Ti", "3a", 0, 0, 0.1836], ["C", "3a", 0, 0, 0.5892], ["O", "3a", 0, 0, 0.7614]], "relaxed_in": "r²SCAN", "starting_structure": "a calculated one from the Alexandria database", "slab": {"atoms": 12, "thickness_A": 15.7, "surface_cell": {"a": 2.98, "b": 2.98, "gamma": 120.0}}}, "ground_state": {"method": "r²SCAN", "program": "dft", "energy_above_hull_meV_per_atom": 54, "magnetic_order": "none"}, "notes_on_the_results": {"notes": ["Another cut of this face gives 1.93 J/m², as the mean of its two sides.", "The remaining notes are on the crystal's structure and ground state.", "The crystal lies 54 meV per atom above another structure of this formula, one from our own calculations in space group R-3m.", "The ground state's bands, in r²SCAN, touch or overlap only slightly, and that functional can close a real gap."]}, "run_times": {"this_property": ["The learned potential PET-OMat, first guess at the structure, which DFT may not use (4 atoms): 7 s on 4 vCPUs (AMD EPYC).", "The learned potential PET-OMat, screening and relaxations of candidate slabs, 3 runs (at most 112 atoms): from 26 s (1 face) to 1.7 min (12 faces) on 16 vCPUs, summing to 2.8 min.", "r²SCAN relaxation in a fixed cell, 4 runs (cell with vacuum): from 11 s (12 atoms, 169 k-points, 4 steps) to 3.0 min (28 atoms, 78 k-points, 5 steps) on 16 vCPUs, summing to 5.7 min.", "r²SCAN single point, 4 runs: from 40 s (8 atoms, 2,717 k-points) to 1.7 min (24 atoms, 190 k-points, cell with vacuum) on 16 vCPUs (Intel Xeon), summing to 4.8 min.", "r²SCAN single point, 4 runs: from 41 s (12 atoms, 361 k-points, cell with vacuum) to 2.0 min (4 atoms, 4,940 k-points) on 4 vCPUs (Intel Xeon), summing to 5.2 min.", "Together these used 3.9 vCPU-hours.", "These runs were for 4 cuts of its faces together."]}}